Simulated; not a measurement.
{"formula": "Ca3YPd4", "space_group": "P4/mmm", "property": "orbital make-up of the electronic states", "method": {"name": "r²SCAN, with Löwdin's projections of the states", "program": "our DFT code", "known_error": "In our tests on 61 crystals, our DFT code and VASP agreed within 0.05 eV on a centre and 1 point on a share nine times in ten, but another choice of orbitals often changes a share by 10 to 60% of itself, and typically moves a centre by 0.1 eV, or by 0.3 for an early metal's d and 0.7 for a metal's p."}, "notes": ["Our DFT code projects the states on free atoms' orbitals, made orthogonal by Löwdin's method, and our own script averages over energy, so counts and shares are approximate.", "A shell's centre is the mean energy of the middle 80% of its filled states, over all its element's atoms, and its marks are the means around their 10% and 90% points. Its count includes its share of the bonds, so a formally empty shell has one too.", "Energies are from the Fermi level, and states are counted down to −12 eV, or −17 for Y 4d. A shell may have gaps between its marks, so its centre is a mean and needn't be a level. Weight in a distant band can pull a mark far out, and the centre too.", "Densities of states are of both spins, and are converged to about 5%, except beside narrow peaks and in dips. Those at the Fermi level are averaged over about 0.1 eV, so beside a steep edge they take in its tail.", "The rest of the states lies in shells that aren't named, such as most elements' outer s, or in no orbital, as between the atoms. Most metals' empty p shells aren't projected on, so their neighbours' counts and shares take in part of that weight.", "The empty d shell of Ca is projected on for the shares, and not for the counts.", "The d shells of Ca and Y are wide enough to take in part of the neighbours' states, so their weight in the filled states and at the Fermi level can be too high."], "values": {"filled_shells": {"Y 4d": {"electrons_per_atom": 2.0, "centre_eV": -2.54, "lower_mark_eV": -4.1, "upper_mark_eV": -0.4}, "Pd 4d": {"electrons_per_atom": 9.6, "centre_eV": -2.91, "lower_mark_eV": -3.7, "upper_mark_eV": -2.1}}, "states_at_the_fermi_level_per_eV_per_atom": 0.33, "mean_states_per_eV_per_atom_in_ranges_from_the_fermi_level": {"−1.5 to 0 eV": 0.38, "−0.3 to 0 eV": 0.38, "0 to 0.3 eV": 0.42, "0 to 1.5 eV": 0.55}, "shares_at_the_fermi_level_percent": {"Ca 3d": 27, "Y 4d": 22, "Pd 4d": 16, "the rest": 35}, "states_at_the_fermi_level_per_eV_per_atom_of_its_element": {"Ca 3d": 0.24, "Y 4d": 0.57, "Pd 4d": 0.11}}, "structure": {"cell": {"a": 3.504, "c": 14.085}, "sites": [["Ca", "1a", 0, 0, 0], ["Ca", "2g", 0, 0, 0.2484], ["Y", "1b", 0, 0, 0.5], ["Pd", "2h", 0.5, 0.5, 0.1248], ["Pd", "2h", 0.5, 0.5, 0.3848]], "relaxed_in": "r²SCAN", "starting_structure": "a calculated one from the Alexandria database"}, "ground_state": {"method": "r²SCAN", "program": "our DFT code", "energy_above_hull_meV_per_atom": 2, "magnetic_order": "none"}, "notes_on_the_results": {"notes": ["Within 1.5 eV of the Fermi level the density of states, per eV and atom and averaged over about 0.1 eV, is highest (0.79) at the upper end of that range. Within 1.5 eV of the Fermi level it is lowest (0.31) at −0.45 eV."]}, "run_times": {"this_property": ["Our DFT code, r²SCAN single point with density of states, 2 runs (8 atoms, 300 k-points, 1,805-point k-mesh for the density of states): 11 to 14 s each on 16 vCPUs (AMD EPYC).", "Of these, the runs added for the analysis of the shells (methods run: r²SCAN) used 2.9 vCPU-minutes.", "Of these, the runs added for the analysis of the Fermi level (methods run: r²SCAN) used 3.7 vCPU-minutes.", "A calculation may also rest on runs that weren't added for it."]}}